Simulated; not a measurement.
{"formula": "Au14InSb", "space_group": "Amm2", "property": "Mössbauer parameters", "of": {"nucleus": "121Sb"}, "method": {"name": "r²SCAN", "program": "dft", "known_error": "In our tests its isomer shifts missed 16 measured ones by 0.5 mm/s on average, and its quadrupole couplings missed 83 measured ones of various elements, three of them Sb's, by 10% in the median."}, "notes": ["The parameters are for atoms at rest. Velocities are for the γ ray of 37.13 keV. The coupling is eQVzz, for the ground level's tabulated quadrupole moment Q of −543 mb (Stone, IAEA, INDC(NDS)-0833, 2021).", "The isomer shift is against InSb, from the density at the nucleus by a straight line that is fitted to the measured shifts of 16 sites. In our tests that line put InSb itself at +0.47 mm/s, and not at zero. How well it ranks similar crystals hasn't been tested.", "Spin–orbit coupling is left out, which can move the gradients at and beside Au, In and Sb. In our tests it moved some heavy elements' by next to nothing, and Bi's in Bi₂Se₃ by over half."], "caution": "Some of these results are doubtful; see the notes after them.", "values": {"sites": {"Sb": {"isomer_shift_mm_per_s": -3.21, "quadrupole_coupling_mm_per_s": -1.55, "Vzz_1e21_V_per_m2": 3.53, "asymmetry": 0.06, "Vzz_axis": "along a"}}}, "structure": {"cell": {"a": 9.407, "b": 6.527, "c": 9.569}, "sites": [["Au", "2a", 0, 0, -0.0117], ["Au", "2a", 0, 0, 0.5], ["Au", "4c", 0.2405, 0, 0.6887], ["Au", "4c", 0.2538, 0, 0.1847], ["Au", "4d", 0, 0.2355, 0.2424], ["Au", "4e", 0.5, 0.2372, 0.7623], ["Au", "8f", 0.2429, 0.2495, 0.9357], ["In", "2b", 0.5, 0, 1.0134], ["Sb", "2b", 0.5, 0, 0.5031]], "relaxed_in": "r²SCAN", "starting_structure": "a calculated one from the Alexandria database"}, "ground_state": {"method": "r²SCAN", "program": "dft", "energy_above_hull_meV_per_atom": 61, "magnetic_order": "none"}, "notes_on_the_results": {"notes": ["At Sb, a coarser mesh of k-points changes the quadrupole coupling by 0.14 mm/s.", "By Löwdin's projections, Sb's valence shell holds 1.82 s and 3.41 p electrons, of which the p orbital along the axis of Vzz holds 1.17 electrons, and the two across it 1.12 each on average. These counts move charge from anions to cations, so they compare only between sites with like neighbours, and to about 0.03 electron. In our tests an imbalance of under 0.2 electron followed the gradient poorly. In a few test crystals an s electron was worth about −19 mm/s of shift, and a p electron +1."]}, "run_times": {"this_property": ["r²SCAN single point with electric field gradients, 2 runs (16 atoms): 55 s (360 k-points) and 2.3 min (847 k-points) on 16 vCPUs (Intel Xeon).", "r²SCAN single point (16 atoms, 864 k-points): 2.1 min on 16 vCPUs (Intel Xeon).", "Together these used 85 vCPU-minutes."]}}